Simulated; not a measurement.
{"fragment": "CO2", "formula": "CO2", "face": "Rh(100)", "about": "Part of a network of reactions for the thermal atomic layer deposition of Rh on itself. The slab was cut from the crystal at rev-vdW-DF2's lattice (a = 3.811 Å), and is 7.6 Å thick, with its lowest 60% of atoms held. In rev-vdW-DF2 its surface energy is 14% above that of the lowest face that was tried, (111). In rev-vdW-DF2's tests of this slab with Cl, CO and an adatom, a finer k-mesh than the energies' moved an energy of adsorption by up to 0.01 eV (0.6%), a wider cell (where the site was the same) by 0.007 eV (0.4%), and more held layers by 0.02 eV (1.1%), where the percentages are of those energies' mean size.", "method": "Plane-wave PAW DFT. rev-vdW-DF2 made the structures and vibrations, from starts that learned potentials proposed, and r²SCAN+rVV10, optB88-vdW and RPBE are single points on those structures. optB88-vdW is close kin to rev-vdW-DF2, so their agreement shows little, and RPBE has no dispersion, so it binds large fragments too weakly. A star marks what is adsorbed. Each fragment is alone in its cell on a clean face, where a film that grows is crowded and rough. Energies are electronic, with no zero-point energy unless they say so. The slab is Rh80, with its lowest 48 atoms held, in a cell of 1.16 nm² by 25 Å, with a dipole correction. Its k-mesh is 2×2 shifted for structures and 3×3 for energies, which are extrapolated from a Gaussian smearing of 0.2 eV. Each energy had a search for lower electronic states. rev-vdW-DF2's also tested for a magnet, and the other methods have spin only where it found one. Free molecules and solids were relaxed in rev-vdW-DF2 too, in cells and meshes of their own, and each method has one cutoff for them and the slab. Atoms count as bonded within 1.22 times the sum of their covalent radii plus 0.1 Å, and hollows of different stacking aren't told apart. Wavenumbers are with the slab held still, so by the reduced mass the stretch of a bond to one of its atoms is too low, by up to about half where that atom is much the lighter.", "search": "The learned potential PET-MAD relaxed 112 starts, which were made by docking it at random sites. It then tried 64 changes to the lowest. Another learned potential relaxed 144 more starts. DFT relaxed 5 of the proposed structures.", "known_errors": ["Against 9 binding energies of H, O and small molecules on Ru, Rh and Ir, derived from measurements, the mean absolute error was 0.33 eV (29% of the mean size) in rev-vdW-DF2, 0.49 (43%) in r²SCAN+rVV10, 0.33 (29%) in optB88-vdW and 0.29 (25%) in RPBE. In rev-vdW-DF2, all of them were too strong. RPBE's error is mostly that of NH₃ and two alkanes, which it binds too weakly or not at all. In rev-vdW-DF2, 7 differences between them of over 0.2 eV (0.61 on average) were 25% off, and 100% had the right sign. So rev-vdW-DF2 missed our pass mark (0.2 eV and 25%, with differences under 50% off and 85% right in sign). Trends between faces are barely tested. No measured case had a halogen, a precursor or a large ligand, or was on Mo or a compound.", "A random 75 early fragments were searched again, about three times as hard and from another seed. In rev-vdW-DF2 that found a state over 0.1 eV lower (3% of a mean formation energy) in 6 of them, by at most 0.8 eV. The larger ones among them had had about 50 to 65 starts on PET-MAD, where later ones have 112."], "adsorption_energy_eV": {"reaction": "CO2(g) → CO2*", "rev-vdW-DF2": -0.43, "r²SCAN+rVV10": -0.75, "optB88-vdW": -0.4, "RPBE": 0.47, "range": "1.22 eV, 238% of their mean size (0.35 eV without RPBE)", "signs": "differ, but only by RPBE's"}, "formation_energy_eV": {"reaction": "2 H2O(g) + CH4(g) → CO2* + 4 H2(g)", "rev-vdW-DF2": 1.55, "r²SCAN+rVV10": 1.57, "optB88-vdW": 1.47, "RPBE": 2.49, "range": "1.02 eV, 58% of their mean size (0.10 eV without RPBE)", "signs": "agree"}, "desorption": {"about": "Whole, by detailed balance with an ideal gas, assuming that every collision sticks with no barrier, on 15 sites a nm². It may react sooner. The adsorbate's atoms vibrate harmonically on a rigid slab, with imaginary modes and those under 50 cm⁻¹ raised to that, which understates the entropy of what is loosely bound.", "°C": [200, 300, 400], "rev-vdW-DF2_zero_point_change_on_adsorbing_eV": -0.02, "free_energy_of_adsorption_at_10_Pa_eV": {"rev-vdW-DF2": [0.73, 0.97, 1.22], "r²SCAN+rVV10": [0.41, 0.66, 0.9], "optB88-vdW": [0.76, 1.0, 1.25]}, "log10_rate_constant_per_s": {"rev-vdW-DF2": [11.8, 12.6, 13.1], "r²SCAN+rVV10": [8.4, 9.8, 10.7], "optB88-vdW": [12.2, 12.9, 13.3], "range": [3.8, 3.1, 2.6]}, "unbound_at_this_structure_or_too_weakly_bound_for_a_rate_in": ["RPBE"]}, "in_rev-vdW-DF2": {"bonded": "O to 2 Rh; C to 2 Rh; O to 1 Rh", "bonds_to_the_slab_Å": {"O1–Rh(s)": [2.12, 2.21], "C2–Rh(s)": [2.03, 2.22], "O3–Rh(s)": [2.21]}, "own_bonds_Å": {"O1–C2": 1.34, "C2–O3": 1.26}, "bader_charge_e": -0.77, "bader_charges_e": {"O1": -0.98, "C2": 1.23, "O3": -1.02}, "work_function_eV": {"clean": 5.37, "with_it": 5.67}, "d_band_centre_of_the_bonded_atoms_when_clean_eV": -1.69, "largest_move_of_a_slab_atom_Å": 0.17, "wavenumbers_cm-1": "168 195 201 262 336 428 682 979 1382", "poses_and_their_eV_above_it_on_the_structures_mesh": [["O to 2 Rh; C to 2 Rh; O to 1 Rh", 0.0], ["O to 1 Rh; C to 2 Rh; O to 2 Rh", 0.0], ["O to 2 Rh; C to 2 Rh", 0.05], ["O to 1 Rh (×2); C to 1 Rh", 0.08], ["no bond to the slab", 0.3]], "structure_Å": "O1 0.00 0.00 1.59; C2 -0.03 -1.33 1.45; O3 -0.77 -2.06 2.16; Rh(s) -1.48 0.60 0.05; Rh(s) 1.32 0.60 0.05; Rh(s) -1.55 -2.22 0.11; Rh(s) 1.25 -2.11 0.08"}, "run_times": ["a search for a fragment's poses with the learned potential PET-MAD (83 atoms): 334 s on 16 vCPUs (AMD EPYC).", "relaxations with a learned potential, and not DFT (83 atoms): 27 s on one shared H100.", "rev-vdW-DF2 relaxation of a slab, 6 runs (80 to 83 atoms): 67 to 994 s each on 16 vCPUs (AMD EPYC, Intel Xeon).", "rev-vdW-DF2 single point on a slab, with a search for lower electronic states, 4 runs (80 to 83 atoms): 36 to 509 s each on 16 vCPUs (AMD EPYC).", "r²SCAN+rVV10 single point on a slab, with a search for lower electronic states, 2 runs (80 to 83 atoms): 157 to 992 s each on 16 vCPUs (AMD EPYC, Intel Xeon).", "optB88-vdW single point on a slab, with a search for lower electronic states, 2 runs (80 to 83 atoms): 123 to 129 s each on 16 vCPUs (Intel Xeon).", "RPBE single point on a slab, with a search for lower electronic states, 2 runs (80 to 83 atoms): 106 to 153 s each on 16 vCPUs (Intel Xeon).", "rev-vdW-DF2 force constants of an adsorbate by finite differences in the DFT code (83 atoms): 509 s on 16 vCPUs (Intel Xeon)."]}